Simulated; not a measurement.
{"formula": "Ni2AuSn2Sb2", "space_group": "R-3m", "property": "Mössbauer parameters", "of": {"nucleus": "121Sb"}, "method": {"name": "r²SCAN", "program": "dft", "known_error": "In our tests its isomer shifts missed 16 measured ones by 0.5 mm/s on average, and its quadrupole couplings missed 83 measured ones of various elements, three of them Sb's, by 10% in the median."}, "notes": ["The parameters are for atoms at rest. Velocities are for the γ ray of 37.13 keV. The coupling is eQVzz, for the ground level's tabulated quadrupole moment Q of −543 mb (Stone, IAEA, INDC(NDS)-0833, 2021).", "The isomer shift is against InSb, from the density at the nucleus by a straight line that is fitted to the measured shifts of 16 sites. In our tests that line put InSb itself at +0.47 mm/s, and not at zero. How well it ranks similar crystals hasn't been tested.", "Spin–orbit coupling is left out, which can move the gradients at and beside Au, Sn and Sb. In our tests it moved some heavy elements' by next to nothing, and Bi's in Bi₂Se₃ by over half."], "structure": {"cell": {"a": 4.304, "c": 26.498}, "sites": [["Ni", "6c", 0, 0, 0.1025], ["Au", "3a", 0, 0, 0], ["Sn", "6c", 0, 0, 0.3864], ["Sb", "6c", 0, 0, 0.2032]], "relaxed_in": "r²SCAN", "starting_structure": "a calculated one, made by putting other elements into a structure from the Materials Project or the Crystallography Open Database and relaxing it with the learned potential PET-OMat"}, "values": {"sites": {"Sb": {"isomer_shift_mm_per_s": -0.85, "quadrupole_coupling_mm_per_s": -3.13, "Vzz_1e21_V_per_m2": 7.13, "asymmetry": 0, "Vzz_axis": "along c (towards a neighbouring Ni)"}}}, "ground_state": {"method": "r²SCAN", "program": "dft", "energy_above_hull_meV_per_atom": 61, "magnetic_order": "none"}, "notes_on_the_results": {"notes": ["By Löwdin's projections, Sb's valence shell holds 1.71 s and 3.32 p electrons, of which the p orbital along the axis of Vzz holds 1.06 electrons, and the two across it 1.13 each on average. These counts move charge from anions to cations, so they compare only between sites with like neighbours, and to about 0.03 electron. In our tests an imbalance of under 0.2 electron followed the gradient poorly. In a few test crystals an s electron was worth about −19 mm/s of shift, and a p electron +1."]}, "run_times": {"this_property": ["r²SCAN single point with electric field gradients (7 atoms, 3,200 k-points): 12 s on 16 vCPUs (AMD EPYC).", "r²SCAN single point with electric field gradients (7 atoms, 1,350 k-points): 28 s on 4 vCPUs (AMD EPYC).", "r²SCAN single point (7 atoms, 722 k-points): 27 s on 4 vCPUs (AMD EPYC).", "Together these used 6.9 vCPU-minutes."]}}